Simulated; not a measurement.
{"formula": "NaLa2AgSe4", "space_group": "P2/m", "property": "Bader charges", "method": {"name": "r²SCAN+rVV10, with Bader's analysis of the density", "program": "our DFT code", "known_error": "In our tests on over 100 crystals, our DFT code's and VASP's mean charges of an element differed by 0.01 e in the median, and by about 0.3 e at most, in perchlorates, where our DFT code's match a calculation with all the electrons."}, "notes": ["Sites are numbered by element in the order of the structure's list, and are given only where an element's atoms differ by 0.05 e or more.", "A Bader charge is not an oxidation state: in a salt it's usually smaller, and in an alloy it also counts how the atoms share the space.", "Our own script averages the atoms' charges, and gives any maximum of the density on a bond between two like atoms of a non-metal or metalloid to those atoms.", "The remaining notes are on the crystal's structure and ground state.", "r²SCAN+rVV10 puts Cu's and Ag's filled d levels too high, so such a compound's gap is typically 0.6 to 1.1 eV too narrow, and can close."], "values": {"mean_charges_e": {"Na": 0.85, "Ag": 0.41, "La": 1.83, "Se": -1.23}, "charges_of_unlike_sites_e": {"Se1": -1.19, "Se2": -1.27}, "mean_basin_volumes_Å3": {"Na": 9.3, "Ag": 21.4, "La": 21.8, "Se": 34.8}}, "structure": {"cell": {"a": 6.992, "b": 4.355, "c": 7.549, "beta": 111.56}, "sites": [["Na", "1a", 0, 0, 0], ["Ag", "1f", 0, 0.5, 0.5], ["La", "1e", 0.5, 0.5, 0], ["La", "1g", 0.5, 0, 0.5], ["Se", "2m", 0.245, 0, 0.7455], ["Se", "2n", 0.2503, 0.5, 0.2492]], "relaxed_in": "r²SCAN+rVV10", "starting_structure": "a calculated one from the Alexandria database"}, "ground_state": {"method": "r²SCAN+rVV10", "program": "our DFT code", "energy_above_hull_meV_per_atom": 56, "magnetic_order": "none"}, "run_times": {"this_property": ["Our DFT code, r²SCAN+rVV10 single point with Bader charges (8 atoms, 180 k-points): 48 s on 4 vCPUs (Intel Xeon)."]}}